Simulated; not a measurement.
{"formula": "Ge3Ir2S3", "space_group": "R-3", "property": "point defect", "of": {"defect": "Br on S's site", "site": ["S", "18f", 0.0251, 0.1881, 0.8348]}, "method": {"name": "r²SCAN supercell at one k-point, searched from several starting structures in PBEsol, corrected for its size, and set against HSE06's band edges", "program": "VASP 6.6.1, with our DFT code for the band edges and the permittivity, and pydefect 0.10.1 for the correction"}, "notes": ["Br₂ is taken as no richer than at 1000 K and 1 bar, and all else is at 0 K.", "Only the nearest neighbours are listed, so longer bonds may be left out.", "The remaining notes are on the crystal's structure and ground state.", "The gap in r²SCAN is typically 20 to 30% too narrow, by our tests."], "structure": {"cell": {"a": 11.768, "c": 14.482}, "sites": [["Ge", "18f", 0.0168, 0.1781, 0.3399], ["Ge", "18f", 0.0588, 0.6, 0.6027], ["Ir", "6c", 0, 0, 0.2482], ["Ir", "18f", 0.0004, 0.4987, 0.7528], ["S", "18f", 0.0251, 0.1881, 0.8348], ["S", "18f", 0.0508, 0.596, 0.0958]], "relaxed_in": "r²SCAN", "starting_structure": "a calculated one from the Open Quantum Materials Database"}, "values": {"host_band_gap_eV": 1.59, "stable_charges": null, "transition_levels": [{"charges": "+1/-1", "above_valence_band_eV": null, "below_conduction_band_eV": null}], "formation_energy_with_fermi_level_at_valence_band_top_eV": {"+1": 1.17, "0": 2.45, "-1": 3.37}, "formation_energy_with_fermi_level_in_mid_gap_eV": 1.96, "growth_for_these_energies": {"favours_the_defect": "most", "chemical_potentials_from_elements_at_0_K_eV": {"Br": -1.08, "S": -1.04}, "in_equilibrium_with": ["Br₂ gas at 1000 K and 1 bar", "elemental Ge", "solid Ir₄Ge₅ from the Materials Project"]}, "capture_of_a_carrier": {"charge_before": -1, "captures": "hole", "zero_phonon_line_eV": 0.91, "relaxation_energy_eV": 0.4, "mean_phonon_energy_meV": 20, "huang_rhys_factor": 20.3, "classical_barrier_to_nonradiative_capture_eV": 0.16, "emission_peak_if_radiative_eV": 0.51, "emission_width_at_300_K_eV": 0.35}}, "ground_state": {"method": "r²SCAN", "program": "our DFT code", "energy_above_hull_meV_per_atom": 0, "magnetic_order": "none"}, "notes_on_the_results": {"notes": ["Charges from +1 to −1 were calculated, in a supercell of 64 atoms whose images lie 11.8 Å apart. There, at one mean-value k-point, away from Γ, VASP relaxed 13 defect structures with PBEsol, and then, with r²SCAN, the best at each charge that the defect held. A relaxation stops, often at its first step in the second functional, once it is predicted to gain under 4 meV more in the first or 8 meV in the second, and that gain is counted. One that runs out of steps may have up to 50 meV left. The size correction (after Kumagai and Oba) uses a static permittivity of 16.6 to 17.0 by axis. Of two sites it is on the one that is lowest at a charge of +1, by 0.02 eV in PBEsol. Its other charges were started only there, and on another site its levels may differ.", "Aligned by the mean electrostatic potential, HSE06's valence-band top lies 0.20 eV below r²SCAN's, and its conduction-band bottom 0.20 eV above r²SCAN's, whose gap is 1.19 eV with the supercell's settings. These values leave out spin–orbit coupling, which hardly changes the ground state's gap. Unless it is said below, a deep level stays put while those edges move, so its depth changes by that edge's shift.", "At a charge of +1, it has 2 Ir at 2.51 to 2.53 Å and 2 Ge at 2.54 to 2.83 Å, where S had 2 Ge at 2.37 to 2.57 Å and 2 Ir at 2.40 to 2.43 Å. At a charge of −1, it has 1 Ge at 2.51 Å and 2 Ir at 2.51 to 2.54 Å, where S had 2 Ge at 2.37 to 2.57 Å and 2 Ir at 2.40 to 2.43 Å (of which 1 Ge is now 3.53 Å away), and one Ge atom has moved 1.0 Å away from the defect's site.", "At a charge of −1 the defect can capture a hole from the valence-band top, which frees 0.91 eV. The atoms then move, by 4.6 amu^½ Å in mass-weighted distance, and give 0.40 eV to phonons, so the emission peaks at 0.51 eV. Of that relaxation, 0.04 eV is the correction for the cell's size, mostly for the ions' polarisation beyond it. The motion and its forces are only those within the cell. By the forces that set off that motion, the phonons' mean energy is 20 meV, and so the Huang–Rhys factor is 20. That makes the band 0.21 eV wide at half its height in the cold, and 0.35 eV at 300 K. The two states' parabolas cross 0.16 eV up, which is the classical barrier to capture without light. Any error in HSE06's gap passes into these energies. This capture is at the level (0/−1), 0.91 eV above the valence-band top and 0.68 eV below the conduction-band bottom. That isn't among the levels above, since the state at a charge of 0 misses being stable by 0.19 eV where it comes nearest. In that state, with one unpaired electron, it has 2 Ir at 2.50 to 2.53 Å and 1 Ge at 2.54 Å, where S had 2 Ge at 2.37 to 2.57 Å and 2 Ir at 2.40 to 2.43 Å (of which 1 Ge is now 3.09 Å away). Stiff modes rule the phonons' mean energy, so the Huang–Rhys factor is a lower bound. In our tests in GaN, this method's emission peaks were 0.15 to 0.9 eV too low.", "This method gives each carrier all of its band edge's move from r²SCAN to HSE06, or none of it, though a carrier may really take a part. Carriers in a wide orbital are given all of it, which raises the calculated state by 0.2 eV at a charge of 0, and may be too much. That leaves the list of stable charges and the level (+1/−1) unsettled.", "These numbers aren't settled, and are only for information. The charges that came out stable are +1 and −1. Counted from the valence-band top, the runs put the level (+1/−1) at 1.10 eV."], "on_the_method": {"known_error": "Twenty donors' levels were 0.15 eV from measured ones on average, but the seven deeper than 0.1 eV were 0.4 off and the worst 1.4; formation energies were 0.5 eV off for Schottky and Frenkel pairs, nearly all in halides, and a like calculation of neutral oxygen vacancies was 0.8 eV off."}}, "run_times": {"this_property": ["Our DFT code, HSE06 single point with band energies (32 atoms, 32 k-points, bands at 1 k-point): 3.4 min on 32 vCPUs (AMD EPYC).", "Our DFT code, r²SCAN single point with band energies (32 atoms, 32 k-points, bands at 4 k-points): 11 s on 16 vCPUs (AMD EPYC).", "Our DFT code, r²SCAN DFPT Γ-point phonons, permittivity and Born charges with their ground state (32 atoms, 54 k-points, further k-points of its own for the field's response): 12 s on one H100 GPU.", "pydefect, finite-size charge corrections, 13 runs: 1 to 3 s each on 4 vCPUs (AMD EPYC), summing to 32 s.", "Its runs, timed or not, include those on the perfect crystal, and any on an element, but not those behind its hull of competing phases."]}}